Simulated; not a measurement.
{"formula": "C32H36FeN4", "space_group": "P-1", "property": "band gap", "method": {"name": "HSE06, without phonons or spin–orbit coupling", "program": "dft", "known_error": "In our tests on 44 magnetic insulators of 3d metals, HSE06 missed the measured gap, mostly an edge of absorption, by 0.7 eV on average, and was usually too wide."}, "notes": ["The least direct gap is taken within one spin.", "HSE06's band edges were sought on its k-mesh, at points where the ground state's bands lie at or near their edges, and where its own levels pointed to a narrower gap. So a place that symmetry doesn't fix is usually taken from those bands, and is only rough.", "HSE06 can open a false gap in a magnetic chalcogenide, pnictide or intermetallic compound of V, Cr, Fe, Co or Ni that is really a metal, or make a real gap far too wide: in one of our tests three times the measured one.", "Coordinates of k are in the reciprocal axes of the conventional cell.", "The remaining notes are on the crystal's structure and ground state.", "r²SCAN+rVV10 can choose the wrong magnetic order, or give one to a crystal that really has none."], "caution": "The crystal's structure or ground state is in some doubt; see the notes after the results.", "structure": {"cell": {"a": 5.098, "b": 9.89, "c": 12.215, "alpha": 79.97, "beta": 85.35, "gamma": 88.63}, "sites": [["N", "2i", 0.1473, 0.0397, 0.8476], ["N", "2i", 0.2268, 0.117, 0.0586], ["H", "2i", 0.0201, 0.4463, 0.7058], ["H", "2i", 0.0337, 0.3151, 0.5676], ["H", "2i", 0.1021, 0.3862, 0.8434], ["H", "2i", 0.0843, 0.9625, 0.596], ["H", "2i", 0.1456, 0.4856, 0.1826], ["H", "2i", 0.0982, 0.6672, 0.921], ["H", "2i", 0.1506, 0.4431, 0.456], ["H", "2i", 0.1362, 0.2706, 0.4376], ["H", "2i", 0.1952, 0.6792, 0.7162], ["H", "2i", 0.275, 0.6929, 0.0843], ["H", "2i", 0.2774, 0.8519, 0.4066], ["H", "2i", 0.3357, 0.5379, 0.9467], ["H", "2i", 0.3496, 0.2238, 0.2933], ["H", "2i", 0.3311, 0.7569, 0.2506], ["H", "2i", 0.3994, 0.6478, 0.5364], ["H", "2i", 0.4395, 0.5513, 0.7408], ["H", "2i", 0.4852, 0.3716, 0.5994], ["H", "2i", 0.5003, 0.893, 0.4979], ["Fe", "1a", 0, 0, 0], ["C", "2i", 0.0257, 0.9704, 0.7781], ["C", "2i", 0.0448, 0.4775, 0.7858], ["C", "2i", 0.1415, 0.0033, 0.667], ["C", "2i", 0.1768, 0.1154, 0.1709], ["C", "2i", 0.1795, 0.3373, 0.4964], ["C", "2i", 0.2511, 0.5883, 0.7751], ["C", "2i", 0.2873, 0.6301, 0.8872], ["C", "2i", 0.3398, 0.0939, 0.6686], ["C", "2i", 0.3474, 0.2059, 0.2088], ["C", "2i", 0.3432, 0.1156, 0.7833], ["C", "2i", 0.4316, 0.2055, 0.0238], ["C", "2i", 0.4366, 0.7628, 0.0818], ["C", "2i", 0.4573, 0.3133, 0.5329], ["C", "2i", 0.4735, 0.8005, 0.1836], ["C", "2i", 0.4824, 0.8395, 0.4276], ["C", "2i", 0.5062, 0.2642, 0.1178]], "relaxed_in": "r²SCAN+rVV10", "starting_structure": "a measured one from the Crystallography Open Database"}, "values": {"band_gap_eV": 1.44, "gap_type": "between opposite spins", "valence_top_at": "near k = (0.21, 0.42, 0.15)", "conduction_bottom_at": "zone-boundary point k = (0.5, 0, 0.5)", "least_direct_gap_eV": 1.49, "least_direct_gap_at": "zone-boundary point k = (0.5, 0, 0.5)"}, "ground_state": {"method": "r²SCAN+rVV10", "program": "dft", "energy_above_hull_meV_per_atom": 121, "band_gap_eV": 0.6, "magnetic_order": "ferromagnetic", "kind_of_order_is_decided_in_this_method": false}, "notes_on_the_results": {"notes": ["The valence top is in the minority spin, and the conduction bottom in the other.", "The remaining notes are on the crystal's structure and ground state.", "The magnetic order is undecided, since the lowest states are too close to rank with confidence."]}, "run_times": {"this_property": ["HSE06 single point with band energies (73 atoms, 16 k-points, bands at 5 k-points, spin-polarised): 2.3 min on 32 vCPUs (Intel Xeon)."]}}